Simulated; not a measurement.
{"formula": "Cu3NbTe3Se", "space_group": "R3m", "property": "band gap", "method": {"name": "HSE06, without phonons or spin–orbit coupling, but for the values that name the coupling", "program": "dft", "known_error": "In our tests on nine compounds of Cu with an early transition metal, HSE06 was usually too wide, by 0.3 eV on average, and in two such oxides of Ag it was within 0.25."}, "notes": ["The change that spin–orbit coupling makes to the gap is from HSE06 made self-consistent with it.", "Coordinates of k are in the reciprocal axes of the conventional cell."], "structure": {"cell": {"a": 8.211, "c": 10.215}, "sites": [["Cu", "9b", 0.1641, 0.8359, 0], ["Nb", "3a", 0, 0, 0.1675], ["Te", "9b", 0.1757, 0.8243, 0.2538], ["Se", "3a", 0, 0, 0.9278]], "relaxed_in": "r²SCAN+rVV10", "starting_structure": "a calculated one from the Open Quantum Materials Database"}, "values": {"band_gap_eV": 1.47, "gap_type": "indirect", "valence_top_at": "zone-boundary point k = (0, 0, 1.5)", "conduction_bottom_at": "zone-boundary point k = (0.5, 0, 0.5)", "least_direct_gap_eV": 2.13, "least_direct_gap_at": "zone-boundary point k = (0.5, 0, 0.5)", "band_gap_with_spin_orbit_eV": 1.4, "least_direct_gap_with_spin_orbit_eV": 2.11}, "ground_state": {"method": "r²SCAN+rVV10", "program": "dft", "energy_above_hull_meV_per_atom": 2, "band_gap_eV": 1.02, "band_gap_with_spin_orbit_eV": 0.98, "magnetic_order": "none"}, "run_times": {"this_property": ["HSE06 single point with band energies, 2 runs (8 atoms): 15 s (3×3×3 k-mesh, bands at 2 k-points) and 56 s (108 k-points, bands at 3 k-points) on 16 vCPUs (AMD EPYC).", "HSE06+SOC single point with band energies (8 atoms, 3×3×3 k-mesh, bands at 2 k-points): 1.9 min on 16 vCPUs (AMD EPYC).", "Together these used 50 vCPU-minutes."]}}